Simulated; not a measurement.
{"fragment": "Al(N(CH3)2)Cl2", "formula": "AlC2H6NCl2", "face": "RhAl(110)", "about": "Part of a network of reactions for the thermal atomic layer deposition of RhAl on itself. The slab was cut from the crystal at rev-vdW-DF2's lattice (a = 2.990 Å), and is 6.4 Å thick, with its lowest 50% of atoms held and Al and Rh outermost. In rev-vdW-DF2 it had the lowest surface energy of 8 endings of 5 low-index faces that aren't polar, each in its smallest cell, at chemical potentials midway between those of the film's equilibria with its two neighbouring solids. In rev-vdW-DF2's tests of this slab with Cl, CO and an adatom, a finer k-mesh than the energies' moved an energy of adsorption by up to 0.04 eV (2.3%), a wider cell (where the site was the same) by 0.009 eV (0.5%), and more held layers by 0.06 eV (3.7%), where the percentages are of those energies' mean size.", "method": "Plane-wave PAW DFT. rev-vdW-DF2 made the structures and vibrations, from starts that learned potentials proposed, and r²SCAN+rVV10, optB88-vdW and RPBE are single points on those structures. optB88-vdW is close kin to rev-vdW-DF2, so their agreement shows little, and RPBE has no dispersion, so it binds large fragments too weakly. A star marks what is adsorbed. Each fragment is alone in its cell on a clean face, where a film that grows is crowded and rough. Energies are electronic, with no zero-point energy unless they say so. The slab is Al32Rh32, with its lowest 32 atoms held, in a cell of 1.01 nm² by 25 Å, with a dipole correction. Its k-mesh is 2×2 shifted for structures and 3×3 for energies, which are extrapolated from a Gaussian smearing of 0.2 eV. Each energy had a search for lower electronic states. rev-vdW-DF2's also tested for a magnet, and the other methods have spin only where it found one. Free molecules and solids were relaxed in rev-vdW-DF2 too, in cells and meshes of their own, and each method has one cutoff for them and the slab. Atoms count as bonded within 1.22 times the sum of their covalent radii plus 0.1 Å, and hollows of different stacking aren't told apart. Wavenumbers are with the slab held still, so by the reduced mass the stretch of a bond to one of its atoms is too low, by up to about half where that atom is much the lighter.", "search": "The learned potential PET-MAD relaxed 112 starts, which were made by docking it at random sites. It then tried 96 changes to the lowest. Another learned potential relaxed 144 more starts. DFT relaxed 5 of the proposed structures.", "known_errors": ["Against 9 binding energies of H, O and small molecules on Ru, Rh and Ir, derived from measurements, the mean absolute error was 0.33 eV (29% of the mean size) in rev-vdW-DF2, 0.49 (43%) in r²SCAN+rVV10, 0.33 (29%) in optB88-vdW and 0.29 (25%) in RPBE. In rev-vdW-DF2, all of them were too strong. RPBE's error is mostly that of NH₃ and two alkanes, which it binds too weakly or not at all. In rev-vdW-DF2, 7 differences between them of over 0.2 eV (0.61 on average) were 25% off, and 100% had the right sign. So rev-vdW-DF2 missed our pass mark (0.2 eV and 25%, with differences under 50% off and 85% right in sign). Trends between faces are barely tested. No measured case had a halogen, a precursor or a large ligand, or was on Mo or a compound.", "In all 26 whole reactions that were checked against tabulated enthalpies (of metal halides, carbonyls and RuO₄), all four methods put the way from the gaseous precursor to the film too far uphill, by a mean 1.6 to 1.9 eV a molecule (47% to 57% of the mean size). Their spread doesn't show this error, and how it's shared among the steps is unknown.", "A random 75 early fragments were searched again, about three times as hard and from another seed. In rev-vdW-DF2 that found a state over 0.1 eV lower (3% of a mean formation energy) in 6 of them, by at most 0.8 eV. The larger ones among them had had about 50 to 65 starts on PET-MAD, where later ones have 112."], "first_starts_that_became_something_else_on_PET-MAD": {"Al(N(CH3)2)Cl* + Cl*": 25, "Al(N(CH3)2)* + 2 Cl*": 1}, "adsorption_energy_eV": {"reaction": "Al(N(CH3)2)Cl2(g) → Al(N(CH3)2)Cl2*", "rev-vdW-DF2": -2.37, "r²SCAN+rVV10": -2.6, "optB88-vdW": -2.42, "RPBE": -1.0, "range": "1.60 eV, 76% of their mean size (0.23 eV without RPBE)", "signs": "agree"}, "formation_energy_eV": {"reaction": "Al(solid) + 2 CH4(g) + NH3(g) + 2 HCl(g) → Al(N(CH3)2)Cl2* + 3.5 H2(g)", "rev-vdW-DF2": -2.91, "r²SCAN+rVV10": -2.98, "optB88-vdW": -3.26, "RPBE": -0.98, "range": "2.28 eV, 90% of their mean size (0.35 eV without RPBE)", "signs": "agree"}, "desorption": {"about": "Whole, by detailed balance with an ideal gas, assuming that every collision sticks with no barrier, on 15 sites a nm². It may react sooner. The adsorbate's atoms vibrate harmonically on a rigid slab, with imaginary modes and those under 50 cm⁻¹ raised to that, which understates the entropy of what is loosely bound.", "°C": [200, 300, 400], "rev-vdW-DF2_zero_point_change_on_adsorbing_eV": 0.03, "free_energy_of_adsorption_at_10_Pa_eV": {"rev-vdW-DF2": [-0.95, -0.66, -0.38], "r²SCAN+rVV10": [-1.18, -0.89, -0.61], "optB88-vdW": [-0.99, -0.71, -0.43], "RPBE": [0.42, 0.71, 0.99]}, "log10_rate_constant_per_s": {"rev-vdW-DF2": [-6.2, -2.0, 0.9], "r²SCAN+rVV10": [-8.7, -4.0, -0.8], "optB88-vdW": [-6.8, -2.4, 0.6], "RPBE": [8.4, 10.0, 11.2], "range": [17.1, 14.0, 12.0], "range_without_RPBE": [2.5, 2.0, 1.7]}}, "in_rev-vdW-DF2": {"bonded": "Al to 1 Al and 2 Rh; N to 1 Al; Cl to 1 Rh", "bonds_to_the_slab_Å": {"Al1–Rh(s)": [2.47, 3.13], "Al1–Al(s)": [2.81], "N6–Al(s)": [2.03], "Cl11–Rh(s)": [2.6]}, "own_bonds_Å": {"Al1–N6": 1.96, "C2–N6": 1.48, "N6–C7": 1.48, "Al1–Cl11": 2.29, "Al1–Cl12": 2.14}, "bader_charge_e": -0.17, "bader_charges_e": {"Al1": 2.21, "C2": 0.29, "N6": -1.49, "C7": 0.3, "Cl11": -0.71, "Cl12": -0.82}, "work_function_eV": {"clean": 5.05, "with_it": 5.17}, "d_band_centre_of_the_bonded_atoms_when_clean_eV": -1.61, "largest_move_of_a_slab_atom_Å": 0.38, "wavenumbers_cm-1": "39 60 67 85 123 150 158 178 192 208 247 265 292 337 350 447 487 524 883 1013 1073 1084 1133 1200 1384 1409 1412 1430 1432 1447 2897 2906 2964 2968 2977 3018", "poses_and_their_eV_above_it_on_the_structures_mesh": [["Al to 1 Al and 2 Rh; N to 1 Al; Cl to 1 Rh", 0.0], ["Al to 2 Al and 1 Rh; N to 1 Al; Cl to 1 Al", 0.03], ["Al to 1 Al and 2 Rh; N to 1 Rh; Cl to 1 Al", 0.27], ["Al to 1 Al and 2 Rh; Cl to 1 Al; Cl to 1 Rh", 0.53]], "structure_Å": "Al1 0.00 0.00 2.18; C2 1.75 -2.08 2.99; H3 2.69 -2.63 2.80; H4 1.58 -2.00 4.08; H5 0.92 -2.67 2.57; N6 1.80 -0.73 2.38; C7 2.83 0.04 3.11; H8 2.57 0.12 4.18; H9 3.81 -0.46 3.03; H10 2.92 1.06 2.71; Cl11 0.52 2.22 2.38; Cl12 -1.21 -0.45 3.88; Al(s) 2.03 -0.71 0.36; Rh(s) 1.14 1.80 -0.11; Rh(s) -0.61 -0.59 -0.14"}, "run_times": ["a search for a fragment's poses with the learned potential PET-MAD (76 atoms): 477 s on 16 vCPUs (Intel Xeon).", "relaxations with a learned potential, and not DFT (76 atoms): 31 s on one shared H100.", "rev-vdW-DF2 relaxation of a slab, 6 runs (64 to 76 atoms): 21 to 476 s each on 16 vCPUs (AMD EPYC, Intel Xeon).", "rev-vdW-DF2 single point on a slab, with a search for lower electronic states, 4 runs (64 to 76 atoms): 12 to 684 s each on 16 vCPUs (AMD EPYC, Intel Xeon).", "r²SCAN+rVV10 single point on a slab, with a search for lower electronic states, 2 runs (64 to 76 atoms): 72 to 94 s each on 16 vCPUs (AMD EPYC).", "optB88-vdW single point on a slab, with a search for lower electronic states, 2 runs (64 to 76 atoms): 21 to 35 s each on 16 vCPUs (AMD EPYC).", "RPBE single point on a slab, with a search for lower electronic states, 2 runs (64 to 76 atoms): 18 to 26 s each on 16 vCPUs (AMD EPYC).", "rev-vdW-DF2 force constants of an adsorbate by finite differences in the DFT code, 2 runs (76 atoms): 364 to 472 s each on 16 vCPUs (AMD EPYC)."]}